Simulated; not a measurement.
{"material": "amorphous Ca₀.₇Nb₀.₃O₁.₄₅ on InGaP₂", "family": "amorphous insulators on silicon, germanium and other cubic channels", "design": {"channel": "InGaP2", "host": "Ca", "guest": "Nb", "share": 0.3, "nitrogen": 0}, "what": "one periodic stack of amorphous Ca₀.₇Nb₀.₃O₁.₄₅ and InGaP₂(001), with two interfaces", "formula": "Ca38Ga24In24Nb16O90P40", "method": "A stack is periodic, with two abrupt interfaces on InGaP₂(001), and has no native oxide, interlayer, hydrogen or fixed charge. Both of the channel's faces end in Ga and In. The insulator has just enough extra anions to take the electrons of the faces' cut bonds. The channel is an unstrained, ordered cell of eight atoms, and not a random alloy. The insulator was melted and quenched between the faces by the learned potential PET-MAD, with every mass set to 25 u, under restraints that keep the channel whole, its back bonds free of anions, the anions apart and the film unpolarised. Then r²SCAN relaxed it for up to about eight steps at one k-point, with the channel's inner planes held, and lined up the two sides by the potentials at their atoms. The insulator's edges are medians over 6 cells of the glass alone, which PET-MAD quenched and r²SCAN relaxed. They are from PBE0 with 1/ε∞ of exact exchange, in one snapshot of PET-MAD's zero-point and 300 K vibrations. The channel's edges are HSE06's at r²SCAN's lattice, with the valence edge raised as spin–orbit coupling raises r²SCAN's. The code is our DFT code, but for the channel's lattice and spin–orbit shift and the glass's ε∞, which are VASP's.", "check_against_measurements": {"summary": "This method failed its check, against internal photoemission from one group on 12 channels and photoemission from seven groups on silicon. Between channels, a change in the insulator's conduction edge over the channel's valence edge was 0.68 eV off (root mean square), where 0.5 was allowed and predicting no change gives 0.70. A change of insulator was 0.69 eV off for electrons, against 0.64, and 0.87 for holes, against 0.92. Without silica, both were about twice as far off as predicting no change. Against internal photoemission, the conduction edges of insulators other than silica lay 0.5 eV too low on silicon, on average, and 0.5 eV too high on germanium. Barriers for holes were 0.7 eV too high on average, and Al₂O₃'s and HfO₂'s on silicon 0.9 to 2.3 eV too high. Nine of the alloy channels weren't compared, SiGe among them. The channel's gap, which the barrier for electrons subtracts, is unchecked, as are the density, the permittivity and the bonds.", "properties": {}}, "caveats": ["The potential feels no long-range field, and it sets where the ions near the interface end up, and so the interface's dipole. Melting eight pairs again in r²SCAN moved their mean barriers by up to 0.7 eV, and the standard errors leave that out.", "A stack has a gap if r²SCAN gives it over 0.3 eV at its one k-point. The others are averaged in, and the mean is unsound if they are the majority.", "By our own rule, a cell is partly crystallised if its cations' strongest Bragg peak is over half a perfect crystal's. Glassy ones have 0.15 to 0.4 of it, and some lie between.", "The hybrid's gaps of these glasses can miss those of real films by about 2 eV either way. Silica's is 9.9 eV against a measured 8.9 (Afanas'ev and Stesmans, 2000)."], "this_stack": {"electron_barrier_ev": 1.451, "hole_barrier_ev": 2.712, "r2scan_gap_at_one_k_point_ev": 2.128}, "mean_of_all_stacks": {"electron_barrier_ev": 1.477, "hole_barrier_ev": 2.686, "percent_with_a_gap": 100.0}, "partly_crystallised": false, "strongest_bragg_peak_of_the_cations": 0.245, "mean_atom_of_the_channel_faces": {"bonds_to_insulator_anions": 2.125, "bonds_to_insulator_cations": 0.125, "bonds_along_the_face": 0.0, "share_with_under_four_bonds": 0.0}, "largest_force_left_ev_angstrom": 0.042, "quench_ps": 13.8, "structure_from_learned_potential": {"lattice_angstrom": [[11.355, 0.0, 0.0], [0.0, 11.355, 0.0], [0.0, 0.0, 35.345]], "sites_fractional": [["Ga", 0.0111, 0.0053, 0.3962], ["In", 0.2516, 0.2268, 0.408], ["Ga", 0.9999, 0.4912, 0.4075], ["In", 0.2557, 0.7624, 0.3948], ["Ga", 0.4936, 0.9812, 0.4008], ["In", 0.7697, 0.2784, 0.4074], ["Ga", 0.5131, 0.4908, 0.4039], ["In", 0.7246, 0.7308, 0.3925], ["P", 0.1205, 0.3683, 0.3679], ["P", 0.3958, 0.1279, 0.3632], ["P", 0.1091, 0.8716, 0.3563], ["P", 0.3872, 0.6151, 0.3631], ["P", 0.6217, 0.3701, 0.3618], ["P", 0.8847, 0.1355, 0.3633], ["P", 0.6122, 0.8777, 0.357], ["P", 0.8939, 0.6223, 0.3631], ["Ga", 0.0025, 0.2521, 0.3225], ["In", 0.2539, 0.0047, 0.3218], ["Ga", 0.9967, 0.7462, 0.3195], ["In", 0.2471, 0.4953, 0.3231], ["Ga", 0.5047, 0.2509, 0.3215], ["In", 0.7556, 0.0075, 0.3212], ["Ga", 0.4945, 0.7452, 0.3205], ["In", 0.7527, 0.4998, 0.3218], ["P", 0.1144, 0.125, 0.2811], ["P", 0.3856, 0.375, 0.2811], ["P", 0.1144, 0.625, 0.2811], ["P", 0.3856, 0.875, 0.2811], ["P", 0.6144, 0.125, 0.2811], ["P", 0.8856, 0.375, 0.2811], ["P", 0.6144, 0.625, 0.2811], ["P", 0.8856, 0.875, 0.2811], ["Ga", 0.0, 0.0, 0.2409], ["In", 0.25, 0.25, 0.2409], ["Ga", 0.0, 0.5, 0.2409], ["In", 0.25, 0.75, 0.2409], ["Ga", 0.5, 0.0, 0.2409], ["In", 0.75, 0.25, 0.2409], ["Ga", 0.5, 0.5, 0.2409], ["In", 0.75, 0.75, 0.2409], ["P", 0.1144, 0.375, 0.2008], ["P", 0.3856, 0.125, 0.2008], ["P", 0.1144, 0.875, 0.2008], ["P", 0.3856, 0.625, 0.2008], ["P", 0.6144, 0.375, 0.2008], ["P", 0.8856, 0.125, 0.2008], ["P", 0.6144, 0.875, 0.2008], ["P", 0.8856, 0.625, 0.2008], ["Ga", 0.0, 0.25, 0.1606], ["In", 0.25, 0.0, 0.1606], ["Ga", 0.0, 0.75, 0.1606], ["In", 0.25, 0.5, 0.1606], ["Ga", 0.5, 0.25, 0.1606], ["In", 0.75, 0.0, 0.1606], ["Ga", 0.5, 0.75, 0.1606], ["In", 0.75, 0.5, 0.1606], ["P", 0.1144, 0.125, 0.1205], ["P", 0.3856, 0.375, 0.1205], ["P", 0.1144, 0.625, 0.1205], ["P", 0.3856, 0.875, 0.1205], ["P", 0.6144, 0.125, 0.1205], ["P", 0.8856, 0.375, 0.1205], ["P", 0.6144, 0.625, 0.1205], ["P", 0.8856, 0.875, 0.1205], ["Ga", 0.0013, 0.9999, 0.0783], ["In", 0.2468, 0.2533, 0.0802], ["Ga", 0.9937, 0.5019, 0.0805], ["In", 0.2456, 0.7558, 0.0786], ["Ga", 0.5017, 0.0004, 0.0819], ["In", 0.7555, 0.2509, 0.0779], ["Ga", 0.4971, 0.5008, 0.0803], ["In", 0.7503, 0.7518, 0.0807], ["P", 0.1109, 0.3801, 0.0415], ["P", 0.3871, 0.1237, 0.0433], ["P", 0.1191, 0.8849, 0.0341], ["P", 0.3825, 0.6243, 0.0394], ["P", 0.6193, 0.3887, 0.0386], ["P", 0.8911, 0.1224, 0.0367], ["P", 0.6206, 0.8846, 0.0417], ["P", 0.8743, 0.6217, 0.0399], ["Ga", 0.0214, 0.2426, 0.9981], ["In", 0.2857, 0.9966, 0.9941], ["Ga", 0.0009, 0.7385, 0.0027], ["In", 0.2217, 0.5275, 0.0011], ["Ga", 0.5098, 0.2465, 0.0067], ["In", 0.736, 0.0144, 0.9953], ["Ga", 0.4984, 0.763, 0.0051], ["In", 0.7105, 0.5404, 0.9936], ["O", 0.9642, 0.8251, 0.7546], ["O", 0.1374, 0.712, 0.8219], ["O", 0.554, 0.22, 0.5285], ["O", 0.5911, 0.6762, 0.9714], ["O", 0.5367, 0.0098, 0.451], ["Nb", 0.0559, 0.0582, 0.8571], ["O", 0.7517, 0.9595, 0.7305], ["O", 0.9501, 0.3099, 0.9585], ["O", 0.373, 0.0946, 0.9451], ["O", 0.7094, 0.7211, 0.5799], ["O", 0.2692, 0.2584, 0.8952], ["Ca", 0.0712, 0.1194, 0.4729], ["Ca", 0.3528, 0.6279, 0.6313], ["O", 0.9895, 0.3296, 0.6365], ["O", 0.4605, 0.786, 0.6482], ["Ca", 0.7762, 0.5906, 0.4626], ["O", 0.9009, 0.8024, 0.964], ["Ca", 0.3041, 0.0708, 0.6069], ["Nb", 0.9148, 0.9445, 0.7242], ["Nb", 0.7706, 0.8161, 0.5398], ["O", 0.0589, 0.0034, 0.9097], ["O", 0.0125, 0.076, 0.735], ["O", 0.7135, 0.1942, 0.4548], ["O", 0.8144, 0.8885, 0.8871], ["O", 0.8931, 0.8642, 0.5744], ["Ca", 0.1231, 0.326, 0.8538], ["Nb", 0.275, 0.27, 0.9477], ["Ca", 0.8271, 0.8067, 0.6304], ["Nb", 0.2159, 0.8521, 0.5451], ["Nb", 0.8501, 0.4914, 0.8504], ["O", 0.4792, 0.9695, 0.8888], ["O", 0.1276, 0.7226, 0.5249], ["Ca", 0.4465, 0.7849, 0.9197], ["Ca", 0.2817, 0.9647, 0.4606], ["O", 0.2886, 0.9663, 0.6615], ["O", 0.1702, 0.1402, 0.83], ["O", 0.1217, 0.3844, 0.7933], ["O", 0.4728, 0.6836, 0.8068], ["O", 0.4191, 0.3176, 0.9689], ["O", 0.2833, 0.7366, 0.5799], ["Nb", 0.4736, 0.1227, 0.7811], ["Ca", 0.2926, 0.6989, 0.7763], ["O", 0.2021, 0.4167, 0.9524], ["O", 0.6742, 0.9446, 0.6443], ["O", 0.9904, 0.4301, 0.7214], ["O", 0.5456, 0.9828, 0.7963], ["O", 0.9465, 0.9108, 0.6739], ["O", 0.1904, 0.7796, 0.4482], ["Nb", 0.9255, 0.9114, 0.924], ["O", 0.6083, 0.8264, 0.5195], ["Ca", 0.7564, 0.5238, 0.5647], ["O", 0.2118, 0.9339, 0.8562], ["Ca", 0.7502, 0.9899, 0.4562], ["Ca", 0.4977, 0.21, 0.4637], ["Nb", 0.2472, 0.3569, 0.6363], ["O", 0.4291, 0.6374, 0.495], ["O", 0.7783, 0.3555, 0.8691], ["Ca", 0.8352, 0.2242, 0.9161], ["O", 0.2907, 0.1764, 0.4628], ["O", 0.0247, 0.7751, 0.8946], ["Ca", 0.4883, 0.7061, 0.5533], ["O", 0.2509, 0.8676, 0.7406], ["Nb", 0.5141, 0.9442, 0.6403], ["Ca", 0.5905, 0.3266, 0.8589], ["Ca", 0.9502, 0.4234, 0.4945], ["O", 0.169, 0.1747, 0.9779], ["O", 0.6054, 0.144, 0.9793], ["Nb", 0.041, 0.4926, 0.767], ["Ca", 0.9923, 0.4961, 0.9406], ["Ca", 0.5294, 0.7738, 0.4615], ["O", 0.1432, 0.5997, 0.7466], ["O", 0.5447, 0.5124, 0.5626], ["O", 0.8829, 0.1695, 0.5878], ["O", 0.4622, 0.3969, 0.4421], ["O", 0.3508, 0.9015, 0.5191], ["Ca", 0.1502, 0.9995, 0.7763], ["Ca", 0.0121, 0.8055, 0.4751], ["Nb", 0.3459, 0.8291, 0.6991], ["Ca", 0.7535, 0.2336, 0.5158], ["O", 0.324, 0.0968, 0.7636], ["O", 0.7985, 0.5379, 0.9441], ["Ca", 0.2364, 0.6206, 0.4799], ["O", 0.2889, 0.7074, 0.8932], ["O", 0.9839, 0.9646, 0.8221], ["Ca", 0.1174, 0.8605, 0.6422], ["Ca", 0.0656, 0.6217, 0.5812], ["O", 0.1774, 0.5051, 0.6304], ["Ca", 0.5327, 0.4685, 0.5007], ["O", 0.9686, 0.4737, 0.5558], ["O", 0.6141, 0.6042, 0.4238], ["O", 0.3927, 0.8649, 0.4166], ["O", 0.8522, 0.042, 0.9479], ["Ca", 0.3624, 0.1225, 0.6987], ["Nb", 0.5388, 0.0608, 0.9311], ["Ca", 0.0793, 0.5962, 0.681], ["Nb", 0.8427, 0.2649, 0.628], ["O", 0.2277, 0.2579, 0.5945], ["Ca", 0.6557, 0.0942, 0.6945], ["O", 0.1446, 0.0771, 0.4143], ["O", 0.5889, 0.7374, 0.8776], ["O", 0.4871, 0.949, 0.7021], ["O", 0.1548, 0.955, 0.5838], ["Ca", 0.338, 0.0923, 0.8656], ["O", 0.8532, 0.7074, 0.511], ["O", 0.974, 0.2316, 0.5135], ["O", 0.7432, 0.4461, 0.5053], ["O", 0.8191, 0.1939, 0.6746], ["O", 0.2174, 0.2662, 0.6795], ["O", 0.7805, 0.9875, 0.5207], ["O", 0.4667, 0.9611, 0.5891], ["O", 0.3912, 0.8529, 0.9772], ["Ca", 0.9642, 0.025, 0.5512], ["Ca", 0.0405, 0.302, 0.5697], ["Nb", 0.6124, 0.6618, 0.8308], ["O", 0.0928, 0.632, 0.9775], ["O", 0.7407, 0.7907, 0.4465], ["O", 0.1134, 0.9564, 0.5081], ["O", 0.8054, 0.6398, 0.8645], ["O", 0.9934, 0.4701, 0.8741], ["O", 0.7064, 0.7745, 0.8052], ["O", 0.3996, 0.4081, 0.6341], ["Ca", 0.0163, 0.2456, 0.6996], ["O", 0.946, 0.9733, 0.4425], ["Ca", 0.6427, 0.9299, 0.8531], ["O", 0.436, 0.7261, 0.7276], ["Ca", 0.7352, 0.7107, 0.9233], ["O", 0.9962, 0.697, 0.6344], ["Nb", 0.1676, 0.7777, 0.8688], ["Ca", 0.9169, 0.7678, 0.8168], ["O", 0.5393, 0.186, 0.7379], ["O", 0.6477, 0.5, 0.8295], ["Ca", 0.5328, 0.3372, 0.5881], ["O", 0.7253, 0.3629, 0.6082], ["O", 0.9095, 0.5403, 0.7996], ["O", 0.6288, 0.9323, 0.9459], ["O", 0.4668, 0.2103, 0.826], ["Ca", 0.5345, 0.0091, 0.5309], ["O", 0.6217, 0.1635, 0.8993], ["O", 0.0565, 0.5477, 0.4527], ["O", 0.2374, 0.724, 0.6731], ["O", 0.972, 0.1922, 0.8688], ["O", 0.8695, 0.4174, 0.4295], ["Ca", 0.5909, 0.8419, 0.752], ["O", 0.4836, 0.1162, 0.6472]]}, "structure_after_r2scan": {"lattice_angstrom": [[11.355, 0.0, 0.0], [0.0, 11.355, 0.0], [0.0, 0.0, 35.345]], "sites_fractional": [["Ga", 0.009, 0.0038, 0.3961], ["In", 0.2488, 0.2229, 0.4085], ["Ga", 0.994, 0.4888, 0.4078], ["In", 0.2522, 0.7606, 0.3946], ["Ga", 0.4898, 0.9784, 0.4014], ["In", 0.7663, 0.2745, 0.4078], ["Ga", 0.5103, 0.4891, 0.4041], ["In", 0.7225, 0.7291, 0.3932], ["P", 0.118, 0.3662, 0.3685], ["P", 0.3951, 0.1277, 0.3636], ["P", 0.1072, 0.8706, 0.356], ["P", 0.3852, 0.6139, 0.3634], ["P", 0.6199, 0.3686, 0.362], ["P", 0.8835, 0.1354, 0.3633], ["P", 0.6105, 0.8762, 0.3574], ["P", 0.8925, 0.6222, 0.3633], ["Ga", 0.0018, 0.2517, 0.3225], ["In", 0.2533, 0.0043, 0.3221], ["Ga", 0.9956, 0.7449, 0.3193], ["In", 0.2453, 0.4936, 0.3233], ["Ga", 0.5038, 0.2504, 0.3213], ["In", 0.7545, 0.0061, 0.3214], ["Ga", 0.4932, 0.744, 0.3207], ["In", 0.7517, 0.4985, 0.3221], ["P", 0.1144, 0.125, 0.2811], ["P", 0.3856, 0.375, 0.2811], ["P", 0.1144, 0.625, 0.2811], ["P", 0.3856, 0.875, 0.2811], ["P", 0.6144, 0.125, 0.2811], ["P", 0.8856, 0.375, 0.2811], ["P", 0.6144, 0.625, 0.2811], ["P", 0.8856, 0.875, 0.2811], ["Ga", 0.0, 0.0, 0.2409], ["In", 0.25, 0.25, 0.2409], ["Ga", 0.0, 0.5, 0.2409], ["In", 0.25, 0.75, 0.2409], ["Ga", 0.5, 0.0, 0.2409], ["In", 0.75, 0.25, 0.2409], ["Ga", 0.5, 0.5, 0.2409], ["In", 0.75, 0.75, 0.2409], ["P", 0.1144, 0.375, 0.2008], ["P", 0.3856, 0.125, 0.2008], ["P", 0.1144, 0.875, 0.2008], ["P", 0.3856, 0.625, 0.2008], ["P", 0.6144, 0.375, 0.2008], ["P", 0.8856, 0.125, 0.2008], ["P", 0.6144, 0.875, 0.2008], ["P", 0.8856, 0.625, 0.2008], ["Ga", 0.0, 0.25, 0.1606], ["In", 0.25, 0.0, 0.1606], ["Ga", 0.0, 0.75, 0.1606], ["In", 0.25, 0.5, 0.1606], ["Ga", 0.5, 0.25, 0.1606], ["In", 0.75, 0.0, 0.1606], ["Ga", 0.5, 0.75, 0.1606], ["In", 0.75, 0.5, 0.1606], ["P", 0.1144, 0.125, 0.1205], ["P", 0.3856, 0.375, 0.1205], ["P", 0.1144, 0.625, 0.1205], ["P", 0.3856, 0.875, 0.1205], ["P", 0.6144, 0.125, 0.1205], ["P", 0.8856, 0.375, 0.1205], ["P", 0.6144, 0.625, 0.1205], ["P", 0.8856, 0.875, 0.1205], ["Ga", 0.0014, 0.9997, 0.0784], ["In", 0.247, 0.2526, 0.0804], ["Ga", 0.9936, 0.5017, 0.0806], ["In", 0.2458, 0.7552, 0.0783], ["Ga", 0.5017, 0.9999, 0.0819], ["In", 0.7554, 0.2504, 0.078], ["Ga", 0.4977, 0.5003, 0.0802], ["In", 0.7498, 0.7517, 0.0808], ["P", 0.1099, 0.3792, 0.0417], ["P", 0.3858, 0.1216, 0.0434], ["P", 0.1183, 0.8846, 0.034], ["P", 0.3828, 0.6233, 0.0392], ["P", 0.619, 0.3872, 0.0384], ["P", 0.8903, 0.1216, 0.0367], ["P", 0.6186, 0.8833, 0.0414], ["P", 0.8728, 0.6199, 0.0399], ["Ga", 0.0206, 0.2417, 0.9983], ["In", 0.2851, 0.9961, 0.9935], ["Ga", 0.999, 0.7382, 0.0029], ["In", 0.2201, 0.5272, 0.0014], ["Ga", 0.5073, 0.2448, 0.0071], ["In", 0.7349, 0.0127, 0.9955], ["Ga", 0.4976, 0.7621, 0.0042], ["In", 0.71, 0.5393, 0.9931], ["O", 0.9544, 0.8189, 0.7536], ["O", 0.1323, 0.7115, 0.8216], ["O", 0.5472, 0.2149, 0.5287], ["O", 0.5904, 0.6738, 0.9711], ["O", 0.5328, 0.0044, 0.452], ["Nb", 0.0527, 0.0525, 0.8573], ["O", 0.7424, 0.9514, 0.7291], ["O", 0.9494, 0.3082, 0.9585], ["O", 0.3725, 0.0936, 0.9443], ["O", 0.7003, 0.7166, 0.5801], ["O", 0.2637, 0.2567, 0.8958], ["Ca", 0.0636, 0.116, 0.4728], ["Ca", 0.3417, 0.6193, 0.6299], ["O", 0.9796, 0.3201, 0.6355], ["O", 0.4487, 0.777, 0.6473], ["Ca", 0.7712, 0.5848, 0.4623], ["O", 0.8977, 0.8037, 0.9649], ["Ca", 0.2952, 0.0634, 0.6068], ["Nb", 0.9053, 0.937, 0.7228], ["Nb", 0.762, 0.8097, 0.5397], ["O", 0.0539, 0.0047, 0.9106], ["O", 0.0014, 0.0687, 0.7344], ["O", 0.7083, 0.1908, 0.4552], ["O", 0.8106, 0.8887, 0.8873], ["O", 0.8844, 0.8587, 0.5745], ["Ca", 0.1189, 0.3209, 0.8539], ["Nb", 0.272, 0.2697, 0.9483], ["Ca", 0.8183, 0.7987, 0.6299], ["Nb", 0.2033, 0.8478, 0.5441], ["Nb", 0.846, 0.4884, 0.8512], ["O", 0.4796, 0.9675, 0.8889], ["O", 0.1163, 0.7182, 0.5238], ["Ca", 0.4405, 0.7844, 0.9187], ["Ca", 0.2746, 0.9616, 0.4603], ["O", 0.276, 0.9574, 0.6615], ["O", 0.1688, 0.1331, 0.831], ["O", 0.1228, 0.3785, 0.7933], ["O", 0.4695, 0.6812, 0.8056], ["O", 0.4155, 0.3164, 0.9698], ["O", 0.267, 0.7314, 0.5802], ["Nb", 0.4659, 0.1167, 0.7812], ["Ca", 0.2851, 0.6896, 0.7755], ["O", 0.199, 0.416, 0.9527], ["O", 0.6646, 0.9341, 0.6437], ["O", 0.9852, 0.4161, 0.7213], ["O", 0.5393, 0.9772, 0.7959], ["O", 0.939, 0.9029, 0.6728], ["O", 0.183, 0.7773, 0.4477], ["Nb", 0.9213, 0.9116, 0.9244], ["O", 0.5997, 0.8196, 0.5194], ["Ca", 0.7449, 0.5203, 0.5647], ["O", 0.2106, 0.9291, 0.8606], ["Ca", 0.7453, 0.9869, 0.4557], ["Ca", 0.4942, 0.206, 0.4632], ["Nb", 0.2387, 0.3481, 0.6356], ["O", 0.42, 0.6342, 0.4942], ["O", 0.7734, 0.3531, 0.8697], ["Ca", 0.834, 0.2231, 0.9161], ["O", 0.289, 0.1725, 0.4635], ["O", 0.0228, 0.7747, 0.8959], ["Ca", 0.4745, 0.7042, 0.5524], ["O", 0.2423, 0.8591, 0.7403], ["Nb", 0.505, 0.934, 0.6394], ["Ca", 0.5862, 0.3233, 0.8589], ["Ca", 0.941, 0.42, 0.4948], ["O", 0.1682, 0.1735, 0.9786], ["O", 0.6025, 0.1419, 0.9796], ["Nb", 0.0351, 0.4804, 0.7666], ["Ca", 0.991, 0.4947, 0.9411], ["Ca", 0.5239, 0.769, 0.4607], ["O", 0.1312, 0.5932, 0.7464], ["O", 0.5307, 0.5091, 0.5626], ["O", 0.8682, 0.1663, 0.5855], ["O", 0.459, 0.394, 0.442], ["O", 0.3411, 0.8941, 0.5192], ["Ca", 0.1418, 0.993, 0.7752], ["Ca", 0.0016, 0.7997, 0.4731], ["Nb", 0.3356, 0.8204, 0.6984], ["Ca", 0.7465, 0.2295, 0.5164], ["O", 0.3161, 0.0894, 0.7639], ["O", 0.7968, 0.5366, 0.9432], ["Ca", 0.2269, 0.6171, 0.4787], ["O", 0.2847, 0.6973, 0.893], ["O", 0.9853, 0.9565, 0.8217], ["Ca", 0.109, 0.8498, 0.6405], ["Ca", 0.0547, 0.6166, 0.5799], ["O", 0.1675, 0.4957, 0.6298], ["Ca", 0.5235, 0.4658, 0.5003], ["O", 0.958, 0.4664, 0.5563], ["O", 0.6098, 0.6039, 0.4242], ["O", 0.3879, 0.863, 0.4169], ["O", 0.8487, 0.0425, 0.9482], ["Ca", 0.3515, 0.1133, 0.6987], ["Nb", 0.5398, 0.0595, 0.9316], ["Ca", 0.0685, 0.5869, 0.6801], ["Nb", 0.8309, 0.2594, 0.6266], ["O", 0.2212, 0.2513, 0.5933], ["Ca", 0.6455, 0.0866, 0.6935], ["O", 0.1425, 0.073, 0.4153], ["O", 0.5843, 0.7354, 0.877], ["O", 0.4764, 0.939, 0.7013], ["O", 0.1446, 0.9505, 0.5834], ["Ca", 0.3352, 0.0891, 0.8681], ["O", 0.8447, 0.6987, 0.512], ["O", 0.9662, 0.2279, 0.5132], ["O", 0.7338, 0.442, 0.5056], ["O", 0.808, 0.1846, 0.6726], ["O", 0.2082, 0.2543, 0.6781], ["O", 0.7727, 0.98, 0.5204], ["O", 0.4585, 0.9539, 0.5883], ["O", 0.3888, 0.8508, 0.9766], ["Ca", 0.9537, 0.0196, 0.5508], ["Ca", 0.0325, 0.2957, 0.5694], ["Nb", 0.6081, 0.6596, 0.8302], ["O", 0.0907, 0.6313, 0.978], ["O", 0.7427, 0.7869, 0.4473], ["O", 0.1036, 0.9518, 0.5078], ["O", 0.8034, 0.6392, 0.8637], ["O", 0.9894, 0.4666, 0.8747], ["O", 0.7025, 0.7704, 0.8043], ["O", 0.3906, 0.3994, 0.6343], ["Ca", 0.0074, 0.2345, 0.6975], ["O", 0.941, 0.9724, 0.4421], ["Ca", 0.6388, 0.9285, 0.8524], ["O", 0.4259, 0.7173, 0.727], ["Ca", 0.732, 0.7104, 0.923], ["O", 0.9855, 0.6873, 0.634], ["Nb", 0.1644, 0.7721, 0.8694], ["Ca", 0.9141, 0.7636, 0.8157], ["O", 0.5317, 0.178, 0.738], ["O", 0.6431, 0.4981, 0.8303], ["Ca", 0.5221, 0.3326, 0.5871], ["O", 0.714, 0.3598, 0.6081], ["O", 0.9039, 0.5254, 0.7997], ["O", 0.627, 0.9294, 0.9466], ["O", 0.4636, 0.2048, 0.8261], ["Ca", 0.5272, 0.0035, 0.5297], ["O", 0.6217, 0.162, 0.8995], ["O", 0.0475, 0.5462, 0.4534], ["O", 0.2271, 0.7137, 0.6727], ["O", 0.9657, 0.1864, 0.8671], ["O", 0.8645, 0.4141, 0.43], ["Ca", 0.5806, 0.8346, 0.7517], ["O", 0.4728, 0.1049, 0.6474]]}, "definitions": "The barrier for holes is the channel's valence edge less the insulator's, and that for electrons is the insulator's conduction edge less the channel's. By our own rule, the glass's valence edge passes over one filled level for every 20 anions, which in oxides usually puts it 0.2 to 0.7 eV under the highest, and with nitrogen can put it further. Its conduction edge passes over up to as many empty levels that are spread over fewer than ten atoms.", "run_times": ["r²SCAN and HSE06 on the channel's crystal in our DFT code (8 atoms): 85 s on 16 vCPUs (Intel Xeon).", "melt, quench and vibrations of the glass with PET-MAD, 6 runs (98 atoms): 1,419 to 2,240 s each on 4 vCPUs (AMD EPYC).", "r²SCAN relaxation of the glass in our DFT code, 6 runs (98 atoms): 132 to 799 s each on 16 vCPUs (AMD EPYC, Intel Xeon).", "levels of the glass in our DFT code, once with HSE06 and twice with dielectric-dependent PBE0, 6 runs (98 atoms): 258 to 812 s each on 16 vCPUs (AMD EPYC, Intel Xeon).", "melt and quench of the insulator on the channel with PET-MAD, 10 runs (232 atoms): 438 to 1,785 s each on 16 vCPUs (AMD EPYC, Intel Xeon).", "r²SCAN relaxation of the stack in our DFT code, 10 runs (232 atoms): 177 to 424 s each on 16 vCPUs (AMD EPYC, Intel Xeon)."]}